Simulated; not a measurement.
{"material": "amorphous SiO₂/largely crystalline HfO₂ with an oxide layer of 50% Mg and 50% Po, at 10.9×10¹⁴ cations/cm²", "family": "thinner and thicker dipole layers between amorphous silica and largely crystalline hafnia", "design": {"dopant": "Mg", "codopant": "Po", "share": 50, "cations": 12}, "added_cations_1e14_per_cm2": {"Mg": 5.44, "Po": 5.44}, "method": "Learned potentials made this structure. NEP89 quenched the two films, and PET-MAD relaxed them, and then, with every mass set to 25 u, melted the middle of the stack at 5000 K, held it at 3200 K for 4.5 ps, cooled it to 1400 K in 9 ps and then to 100 K, and relaxed it. r²SCAN at 500 eV (PAW, Γ point, dipole correction) then relaxed it for up to 12 steps, towards 0.12 eV/Å. Atoms tagged 0 stayed where the potentials put them, and those tagged 2 moved as one body. The undoped stacks' and crystalline oxides' values were calculated beforehand in the DFT code, with the same PAW files. A threshold shift is the vacuum step of a blank, which is the same stack with a layer of HfO₂, less this stack's. The blank's layer has as many cations as this one. What HSE06 adds to the blank is taken from a blank with eight. No cell was tested for whether bonds still join the silica to the hafnia.", "check_against_measurements": "At this dose the method failed its check. With La, Al and Y, mean shifts from the blank were 0.37 V off, where predicting no shift gives 0.29, though the three came out in the measured order. From the stack with no layer, which wasn't the check's zero, they were 0.20 V off. The measured values were interpolated or scaled from other doses, and the other elements and quantities are unchecked at this one. Measured with Mg alone, in other stacks: −0.2 V (Ritzenthaler et al., ICICDT 2015) and −0.5 V (Sato et al., VLSI Symposium 2008), both at unknown doses. No measured shift was compared for Po.", "limits": "There is no silicon channel, gate metal or fixed charge, and the layer was put at the interface by hand. The potentials have no explicit long-range electrostatics. PET-MAD's energies favour large dipoles more than r²SCAN's do, so it probably exaggerates differences between layers. The slab's free faces can set its gap. The melt's height is fixed by an assumed volume for each oxide, which the added thickness mostly repeats.", "note": "This is one small glass. Its step scatters from glass to glass by 0.6 to 1.2 V, depending on the layer, so only the mean of many is a prediction. A state's shares are as the DFT code divides it among the atoms, and another division would give other shares.", "zero_of_the_shifts": "The blank only adds HfO₂ to HfO₂, which should shift nothing, yet its vacuum step lies 0.41 ± 0.05 V from that of the stack with no layer, for an unknown cause. So the zero of these shifts is unsure by about that much, and those from the blank were mostly more negative than the measured ones.", "threshold_shift_of_all_cells_V": {"mean": -0.661, "standard_error": 0.072, "cells": 127, "mean_from_the_stack_with_no_layer": -0.252}, "r2SCAN": {"vacuum_step_hafnia_less_silica_eV": -1.587, "slab_gap_eV": 2.507, "highest_filled_state_shares": {"O": 0.94, "Si": 0.04, "Hf": 0.0, "Mg": 0.01, "Po": 0.0}, "lowest_empty_state_shares": {"O": 0.46, "Si": 0.02, "Hf": 0.04, "Mg": 0.0, "Po": 0.48}, "threshold_shift_V": -0.069, "largest_force_left_eV_per_angstrom": 0.133, "dopants": {"Mg": {"effective_coordination_number": 4.63, "oxygen_bond_angstrom": 2.029, "share_of_its_oxygens_on_Si": 0.46, "share_of_its_oxygens_on_Hf": 0.43}, "Po": {"effective_coordination_number": 3.7, "oxygen_bond_angstrom": 2.088, "share_of_its_oxygens_on_Si": 0.52, "share_of_its_oxygens_on_Hf": 0.29}}, "Si_O_Si_bridges": 39, "oxygens_on_one_Si": 18, "O_O_bonds": 0}, "structure_from_the_learned_potentials": {"cell_angstrom": [10.5, 10.5, 30.0], "elements": "O Si O O Si O O O O O O O Si Si O O Si Si O O Si O O O O O O Si Si O Si Si O Si Si Si O Si O O O Si Si O O O O O Si Si O O Si Si O O O O O O Si O O O O Si O O O O Si O O O O Hf O O Hf O O O O O O O Hf O O O O O O Hf O O O O Hf O O O Hf Hf O O Hf Hf O O O O O O O O Hf O Hf O Hf Hf O Hf O Hf O Hf O Hf Hf O Hf O O Hf O Hf Hf O O Hf O Hf O O O Mg Mg Mg O O Mg O O O Mg Po Po Po O O O O O O Po O Mg O O Po O Po", "tags": "111010100010011100000100100111111011000101011111000100100001010010110010122222112211112221212122112212111122211111121222122221212111212122211211111111111111111111111111111111", "positions_angstrom": [[2.556, 5.569, 9.973], [1.96, 6.639, 10.983], [5.717, 1.324, 10.313], [10.174, 3.996, 5.263], [7.86, 4.011, 12.886], [6.128, 1.006, 5.741], [4.023, 3.22, 12.824], [4.032, 7.667, 8.364], [0.287, 7.834, 7.579], [8.171, 8.088, 7.928], [7.913, 3.066, 11.531], [9.475, 1.37, 5.654], [5.433, 10.312, 6.635], [3.502, 4.277, 9.647], [9.801, 8.748, 9.907], [10.094, 1.501, 11.148], [9.619, 8.668, 8.329], [2.504, 10.096, 6.897], [2.319, 4.42, 5.641], [2.261, 8.677, 6.095], [0.765, 8.012, 6.034], [7.044, 6.98, 10.066], [1.303, 0.606, 6.524], [10.314, 9.224, 5.424], [8.665, 7.823, 12.026], [5.412, 8.695, 6.318], [7.575, 3.194, 5.565], [9.673, 2.665, 14.905], [2.525, 2.988, 12.172], [2.957, 5.392, 14.844], [7.356, 6.932, 11.677], [9.073, 2.439, 10.457], [9.831, 3.789, 9.829], [4.936, 7.294, 7.06], [1.867, 5.55, 13.627], [4.695, 8.932, 16.773], [6.409, 2.52, 7.867], [6.594, 1.3, 8.928], [6.242, 6.45, 7.507], [2.67, 3.104, 10.548], [8.523, 5.543, 8.487], [10.129, 8.147, 11.38], [10.264, 0.127, 6.308], [8.114, 1.488, 9.463], [5.802, 6.032, 15.054], [1.559, 4.11, 12.89], [6.19, 7.856, 12.357], [5.813, 7.858, 17.492], [9.132, 2.937, 5.971], [0.816, 5.0, 5.895], [6.099, 10.469, 8.118], [2.28, 8.085, 10.354], [6.217, 2.586, 6.242], [9.75, 4.507, 8.361], [9.819, 0.285, 16.953], [9.269, 3.171, 7.576], [0.504, 5.069, 7.493], [4.152, 6.164, 6.184], [0.719, 6.55, 5.331], [4.379, 9.415, 10.424], [3.755, 4.588, 6.414], [2.554, 6.482, 12.483], [2.544, 9.824, 8.489], [3.454, 4.271, 7.978], [0.34, 6.689, 11.121], [7.463, 6.754, 8.5], [10.058, 1.356, 14.151], [7.611, 5.502, 12.308], [3.888, 0.28, 6.494], [4.923, 3.544, 5.916], [3.349, 8.74, 9.382], [9.679, 10.195, 7.771], [1.322, 0.691, 20.563], [2.641, 2.418, 22.717], [10.415, 2.409, 22.912], [4.045, 7.659, 23.207], [2.673, 0.661, 24.668], [7.925, 0.661, 24.668], [4.745, 4.178, 18.802], [6.71, 0.361, 20.118], [10.409, 5.906, 22.916], [7.919, 4.16, 24.683], [3.157, 4.259, 17.285], [8.362, 6.872, 15.278], [3.618, 2.313, 18.902], [6.41, 3.552, 13.479], [9.292, 4.156, 23.207], [2.669, 4.158, 24.678], [0.234, 0.654, 24.727], [2.116, 1.457, 12.66], [2.632, 5.904, 22.72], [1.19, 9.232, 18.92], [7.882, 5.904, 22.722], [10.162, 4.239, 19.451], [7.892, 2.42, 22.722], [10.415, 9.404, 22.908], [6.115, 5.623, 19.439], [0.538, 6.226, 14.27], [1.382, 2.409, 24.3], [7.922, 7.657, 24.673], [3.796, 7.487, 21.132], [5.48, 7.664, 24.737], [5.068, 7.454, 19.527], [0.126, 0.661, 18.812], [8.273, 2.372, 15.787], [1.1, 4.195, 20.916], [4.045, 4.16, 23.207], [6.634, 2.412, 24.304], [5.161, 9.409, 22.915], [5.833, 4.273, 17.022], [5.798, 10.486, 12.883], [3.647, 6.044, 18.984], [9.065, 5.941, 18.993], [3.734, 4.156, 20.888], [6.659, 7.917, 20.545], [0.23, 7.657, 24.732], [1.993, 2.643, 16.924], [5.485, 0.66, 24.73], [9.297, 7.655, 23.204], [5.478, 4.16, 24.736], [8.015, 9.382, 20.639], [4.051, 0.662, 23.203], [2.67, 7.657, 24.674], [6.629, 5.909, 24.307], [5.166, 2.413, 22.914], [7.796, 2.244, 20.53], [5.158, 5.912, 22.921], [2.419, 9.393, 20.591], [2.639, 9.408, 22.719], [2.363, 5.866, 20.603], [10.358, 7.601, 19.266], [9.052, 0.675, 21.115], [1.381, 9.404, 24.299], [1.294, 7.62, 20.776], [7.891, 9.407, 22.72], [2.374, 2.475, 20.571], [0.227, 4.156, 24.733], [9.302, 0.656, 23.202], [6.632, 9.409, 24.301], [3.814, 0.812, 21.066], [9.201, 7.665, 21.042], [1.378, 5.904, 24.304], [1.082, 5.841, 18.881], [4.925, 0.767, 19.296], [4.985, 4.265, 10.192], [1.717, 0.754, 17.549], [9.106, 2.355, 19.033], [5.607, 3.015, 11.512], [6.402, 8.922, 14.068], [1.703, 9.376, 16.916], [7.954, 9.661, 15.06], [3.286, 8.184, 17.083], [7.756, 6.072, 20.617], [8.783, 4.096, 20.977], [0.417, 7.747, 16.808], [9.181, 9.361, 19.036], [2.494, 6.218, 17.267], [7.898, 0.516, 16.536], [6.966, 6.071, 16.731], [10.062, 7.932, 14.942], [4.103, 9.347, 19.497], [1.041, 2.766, 18.844], [5.064, 10.398, 17.447], [0.362, 3.21, 15.923], [3.307, 2.001, 15.46], [9.092, 3.87, 13.904], [6.226, 9.794, 11.108], [0.316, 9.112, 12.43], [0.272, 0.559, 12.608], [1.868, 9.881, 14.968], [6.064, 2.706, 19.557], [4.745, 4.149, 14.818], [4.889, 9.164, 15.198], [3.342, 0.401, 14.166]]}, "structure_after_r2SCAN": {"cell_angstrom": [10.5, 10.5, 30.0], "elements": "O Si O O Si O O O O O O O Si Si O O Si Si O O Si O O O O O O Si Si O Si Si O Si Si Si O Si O O O Si Si O O O O O Si Si O O Si Si O O O O O O Si O O O O Si O O O O Si O O O O Hf O O Hf O O O O O O O Hf O O O O O O Hf O O O O Hf O O O Hf Hf O O Hf Hf O O O O O O O O Hf O Hf O Hf Hf O Hf O Hf O Hf O Hf Hf O Hf O O Hf O Hf Hf O O Hf O Hf O O O Mg Mg Mg O O Mg O O O Mg Po Po Po O O O O O O Po O Mg O O Po O Po", "tags": "111010100010011100000100100111111011000101011111000100100001010010110010122222112211112221212122112212111122211111121222122221212111212122211211111111111111111111111111111111", "positions_angstrom": [[2.451, 5.418, 9.944], [1.882, 6.52, 10.914], [5.724, 1.262, 10.313], [10.174, 3.996, 5.263], [7.824, 3.873, 12.833], [6.128, 1.006, 5.741], [3.963, 2.96, 12.707], [4.032, 7.667, 8.364], [0.287, 7.834, 7.579], [8.171, 8.088, 7.928], [7.939, 2.961, 11.476], [9.475, 1.37, 5.654], [5.433, 10.312, 6.635], [3.475, 4.187, 9.622], [9.738, 8.728, 9.913], [10.187, 1.464, 10.96], [9.619, 8.668, 8.329], [2.504, 10.096, 6.897], [2.319, 4.42, 5.641], [2.261, 8.677, 6.095], [0.765, 8.012, 6.034], [7.03, 6.95, 10.051], [1.303, 0.606, 6.524], [10.314, 9.224, 5.424], [8.639, 7.708, 12.038], [5.412, 8.695, 6.318], [7.575, 3.194, 5.565], [9.596, 2.371, 14.754], [2.495, 2.724, 12.019], [2.808, 5.123, 14.741], [7.322, 6.822, 11.652], [9.102, 2.406, 10.384], [9.827, 3.798, 9.825], [4.936, 7.294, 7.06], [1.774, 5.29, 13.486], [4.584, 8.487, 16.46], [6.409, 2.52, 7.867], [6.594, 1.3, 8.928], [6.242, 6.45, 7.507], [2.683, 2.922, 10.405], [8.523, 5.543, 8.487], [10.082, 8.034, 11.33], [10.264, 0.127, 6.308], [8.119, 1.449, 9.425], [5.546, 5.673, 15.032], [1.524, 3.863, 12.721], [6.138, 7.736, 12.273], [5.748, 7.476, 17.182], [9.132, 2.937, 5.971], [0.816, 5.0, 5.895], [6.099, 10.469, 8.118], [2.236, 7.97, 10.306], [6.217, 2.586, 6.242], [9.75, 4.507, 8.361], [9.802, -0.128, 16.641], [9.269, 3.171, 7.576], [0.504, 5.069, 7.493], [4.152, 6.164, 6.184], [0.719, 6.55, 5.331], [4.277, 9.372, 10.483], [3.755, 4.588, 6.414], [2.45, 6.322, 12.422], [2.544, 9.824, 8.489], [3.454, 4.271, 7.978], [0.258, 6.58, 11.01], [7.463, 6.754, 8.5], [9.916, 1.093, 13.922], [7.606, 5.386, 12.274], [3.888, 0.28, 6.494], [4.923, 3.544, 5.916], [3.295, 8.701, 9.372], [9.679, 10.195, 7.771], [1.207, 0.199, 20.257], [2.476, 1.896, 22.318], [10.25, 1.888, 22.513], [3.88, 7.137, 22.808], [2.508, 0.139, 24.269], [7.76, 0.14, 24.27], [4.68, 3.675, 18.438], [6.604, -0.141, 19.674], [10.244, 5.384, 22.518], [7.754, 3.638, 24.284], [3.23, 3.719, 16.832], [8.239, 6.512, 15.178], [3.487, 1.843, 18.512], [6.364, 3.418, 13.389], [9.127, 3.634, 22.809], [2.504, 3.636, 24.279], [0.07, 0.133, 24.328], [2.068, 1.194, 12.467], [2.468, 5.382, 22.321], [0.997, 8.765, 18.618], [7.718, 5.382, 22.323], [10.032, 3.724, 19.038], [7.727, 1.898, 22.323], [10.251, 8.882, 22.51], [6.029, 5.18, 18.965], [0.399, 5.918, 14.083], [1.218, 1.887, 23.901], [7.757, 7.135, 24.274], [3.624, 6.983, 20.73], [5.316, 7.142, 24.338], [4.889, 6.99, 19.135], [0.021, 0.179, 18.531], [8.224, 2.045, 15.664], [0.954, 3.69, 20.53], [3.88, 3.638, 22.808], [6.469, 1.89, 23.906], [4.997, 8.887, 22.517], [5.858, 3.696, 16.725], [5.786, 10.381, 12.811], [3.532, 5.514, 18.589], [8.902, 5.415, 18.542], [3.605, 3.65, 20.51], [6.472, 7.412, 20.179], [0.066, 7.136, 24.333], [1.991, 2.066, 16.648], [5.32, 0.138, 24.331], [9.132, 7.133, 22.806], [5.313, 3.638, 24.337], [7.861, 8.844, 20.225], [3.886, 0.14, 22.805], [2.505, 7.135, 24.276], [6.464, 5.388, 23.909], [5.001, 1.891, 22.516], [7.676, 1.719, 20.158], [4.994, 5.39, 22.522], [2.266, 8.871, 20.227], [2.475, 8.886, 22.32], [2.214, 5.348, 20.2], [10.215, 7.084, 18.822], [8.94, 0.131, 20.69], [1.217, 8.883, 23.901], [1.141, 7.078, 20.352], [7.727, 8.886, 22.321], [2.245, 1.981, 20.211], [0.063, 3.634, 24.335], [9.137, 0.135, 22.803], [6.467, 8.887, 23.903], [3.689, 0.316, 20.682], [9.042, 7.136, 20.624], [1.213, 5.382, 23.905], [0.95, 5.286, 18.467], [4.792, 0.287, 18.944], [4.939, 4.244, 10.219], [1.692, 0.225, 17.312], [8.962, 1.832, 18.637], [5.556, 2.942, 11.492], [6.318, 8.773, 13.919], [1.621, 8.882, 16.663], [7.849, 9.34, 14.943], [3.208, 7.689, 16.802], [7.63, 5.58, 20.228], [8.649, 3.585, 20.564], [0.27, 7.313, 16.576], [8.954, 8.787, 18.572], [2.438, 5.688, 16.794], [7.882, 0.193, 16.388], [6.895, 5.638, 16.569], [9.91, 7.572, 14.751], [3.946, 8.869, 19.129], [0.92, 2.236, 18.512], [4.941, 9.965, 17.104], [0.343, 2.805, 15.758], [3.262, 1.397, 15.174], [9.03, 3.676, 13.88], [6.15, 9.719, 11.029], [0.328, 8.97, 12.353], [0.224, 0.414, 12.383], [1.721, 9.401, 14.756], [5.93, 2.214, 19.249], [4.625, 3.796, 14.756], [4.682, 8.768, 14.88], [3.171, -0.151, 13.855]]}, "run_times": ["melt and quench of 2 cells with the learned potential PET-MAD, 64 runs (174 atoms): 2,159 to 5,844 s each on 4 vCPUs (AMD EPYC, Intel Xeon).", "r²SCAN relaxation, 128 runs (174 atoms): 508 to 2,954 s each on 16 vCPUs (AMD EPYC, Intel Xeon).", "HSE06 single point, 4 runs (174 atoms): 959 to 1,443 s each on 16 vCPUs (AMD EPYC)."]}